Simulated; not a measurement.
{"series": "Ions by the loss of X from Al(OSiH3)X, in the gas", "what_changes": "the ligand X", "about": "These values are gathered from the members' own records, and the series may have further members that aren't given here. A pair of members is compared in the methods that have both. The methods disagree on it if two put it in opposite orders, each by more than any stated margin, and it's otherwise too close to tell if one is within that margin. Signs are counted likewise. A percentage is null where the mean size is within the margin. Agreement between methods doesn't show that they're right.", "quantities": [{"quantity": "the threshold at 0 K of dissociative attachment, with the electron on what is lost, in eV", "methods_and_checks": ["A threshold is the least energy that an electron has to bring for the parts at rest, with no barrier or resonance calculated, and a negative one means that the step gives out energy. Single points in PySCF, in a triple-zeta basis with diffuse functions (quadruple zeta for CCSD(T)), on ωB97X-D3(BJ) structures, with a shared spin–orbit shift and, unless the value is vertical, zero-point energy. A member may never have been made. Each ion has the lowest form that any start reached. Other isomers weren't searched for, and may lie lower. Thresholds of attachment aren't checked against measurements."], "members": [{"member": "e⁻ + AlH(OSiH3) → Al(OSiH3) + H⁻ (X = H)", "ωB97M-V": 0.51, "PBE0-D3(BJ)": 0.88, "r²SCAN-D4": 0.99, "B2GP-PLYP-D3(BJ)": 0.89, "CCSD(T)": 0.69}, {"member": "e⁻ + AlMe(OSiH3) → Al(OSiH3) + CH3⁻ (X = Me)", "ωB97M-V": 1.19, "PBE0-D3(BJ)": 1.55, "r²SCAN-D4": 1.64, "B2GP-PLYP-D3(BJ)": 1.4, "CCSD(T)": 1.28}, {"member": "e⁻ + AlCl(OSiH3) → Al(OSiH3) + Cl⁻ (X = Cl)", "ωB97M-V": -0.78, "PBE0-D3(BJ)": -0.45, "r²SCAN-D4": -0.29, "B2GP-PLYP-D3(BJ)": -0.55, "CCSD(T)": -0.6}], "agreement": {"margin": 0.05, "all methods": {"on_each_member's_sign": {"agree": 3, "disagree": 0}, "on_each_pair's_order": {"agree": 3, "disagree": 0}}, "PBE0-D3(BJ) against ωB97M-V": {"on_each_member's_sign": {"agree": 3, "disagree": 0}, "on_each_pair's_order": {"agree": 3, "disagree": 0}, "mean_difference": 0.353, "mean_absolute_difference_as_percent_of_the_mean_size": 42.7, "mean_absolute_difference_in_changes_between_members_as_percent_of_their_mean_size": 2.0}, "r²SCAN-D4 against ωB97M-V": {"on_each_member's_sign": {"agree": 3, "disagree": 0}, "on_each_pair's_order": {"agree": 3, "disagree": 0}, "mean_difference": 0.473, "mean_absolute_difference_as_percent_of_the_mean_size": 57.3, "mean_absolute_difference_in_changes_between_members_as_percent_of_their_mean_size": 2.0}, "B2GP-PLYP-D3(BJ) against ωB97M-V": {"on_each_member's_sign": {"agree": 3, "disagree": 0}, "on_each_pair's_order": {"agree": 3, "disagree": 0}, "mean_difference": 0.273, "mean_absolute_difference_as_percent_of_the_mean_size": 33.1, "mean_absolute_difference_in_changes_between_members_as_percent_of_their_mean_size": 8.6}, "CCSD(T) against ωB97M-V": {"on_each_member's_sign": {"agree": 3, "disagree": 0}, "on_each_pair's_order": {"agree": 3, "disagree": 0}, "mean_difference": 0.15, "mean_absolute_difference_as_percent_of_the_mean_size": 18.1, "mean_absolute_difference_in_changes_between_members_as_percent_of_their_mean_size": 4.6}}}, {"quantity": "the threshold at 0 K of dissociative ionisation, in eV", "methods_and_checks": ["A threshold is the least energy that an electron has to bring for the parts at rest, with no barrier or resonance calculated, and a negative one means that the step gives out energy. Single points in PySCF, in a triple-zeta basis with diffuse functions (quadruple zeta for CCSD(T)), on ωB97X-D3(BJ) structures, with a shared spin–orbit shift and, unless the value is vertical, zero-point energy. A member may never have been made. Each ion has the lowest form that any start reached. Other isomers weren't searched for, and may lie lower. The check that follows covers only the members that are marked as within it. On 16 measured thresholds of dissociative ionisation (of halomethanes, three hydrides and three carbonyls), ωB97M-V is off by a mean of 0.25 eV (2.1%), which passes the limit of 3% that was set beforehand, as do its trends."], "members": [{"member": "e⁻ + AlH(OSiH3) → Al(OSiH3)⁺ + H + 2 e⁻ (X = H)", "ωB97M-V": 10.27, "PBE0-D3(BJ)": 10.29, "r²SCAN-D4": 10.34, "B2GP-PLYP-D3(BJ)": 10.19, "CCSD(T)": 10.33}, {"member": "e⁻ + AlMe(OSiH3) → Al(OSiH3)⁺ + CH3 + 2 e⁻ (X = Me)", "ωB97M-V": 10.24, "PBE0-D3(BJ)": 10.3, "r²SCAN-D4": 10.18, "B2GP-PLYP-D3(BJ)": 10.14, "CCSD(T)": 10.25}, {"member": "e⁻ + AlCl(OSiH3) → Al(OSiH3)⁺ + Cl + 2 e⁻ (X = Cl)", "ωB97M-V": 11.8, "PBE0-D3(BJ)": 11.89, "r²SCAN-D4": 11.96, "B2GP-PLYP-D3(BJ)": 11.75, "CCSD(T)": 11.84}], "agreement": {"margin": 0.05, "all methods": {"on_each_member's_sign": {"agree": 3, "disagree": 0}, "on_each_pair's_order": {"agree": 2, "disagree": 0, "too_close_to_tell": 1}}, "PBE0-D3(BJ) against ωB97M-V": {"on_each_member's_sign": {"agree": 3, "disagree": 0}, "on_each_pair's_order": {"agree": 2, "disagree": 0, "too_close_to_tell": 1}, "mean_difference": 0.0567, "mean_absolute_difference_as_percent_of_the_mean_size": 0.5, "mean_absolute_difference_in_changes_between_members_as_percent_of_their_mean_size": 4.5}, "r²SCAN-D4 against ωB97M-V": {"on_each_member's_sign": {"agree": 3, "disagree": 0}, "on_each_pair's_order": {"agree": 2, "disagree": 0, "too_close_to_tell": 1}, "mean_difference": 0.0567, "mean_absolute_difference_as_percent_of_the_mean_size": 0.9, "mean_absolute_difference_in_changes_between_members_as_percent_of_their_mean_size": 14.1}, "B2GP-PLYP-D3(BJ) against ωB97M-V": {"on_each_member's_sign": {"agree": 3, "disagree": 0}, "on_each_pair's_order": {"agree": 2, "disagree": 0, "too_close_to_tell": 1}, "mean_difference": -0.0767, "mean_absolute_difference_as_percent_of_the_mean_size": 0.7, "mean_absolute_difference_in_changes_between_members_as_percent_of_their_mean_size": 3.2}, "CCSD(T) against ωB97M-V": {"on_each_member's_sign": {"agree": 3, "disagree": 0}, "on_each_pair's_order": {"agree": 2, "disagree": 0, "too_close_to_tell": 1}, "mean_difference": 0.0367, "mean_absolute_difference_as_percent_of_the_mean_size": 0.3, "mean_absolute_difference_in_changes_between_members_as_percent_of_their_mean_size": 3.2}}}]}